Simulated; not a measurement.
{"material": "amorphous Sn₀.₈Al₀.₂O₁.₉ on Si₃Ge", "family": "amorphous insulators on silicon, germanium and other cubic channels", "design": {"channel": "Si3Ge", "host": "Sn", "guest": "Al", "share": 0.2, "nitrogen": 0}, "what": "one periodic stack of amorphous Sn₀.₈Al₀.₂O₁.₉ and Si₃Ge(001), with two interfaces", "formula": "Al8Sn32Ge24O92Si64", "method": "A stack is periodic, with two abrupt interfaces on Si₃Ge(001), and has no native oxide, interlayer, hydrogen or fixed charge. The insulator has just enough extra anions to take the electrons of the faces' cut bonds. The channel is an unstrained, ordered cell of eight atoms, and not a random alloy. The insulator was melted and quenched between the faces by the learned potential PET-MAD, with every mass set to 25 u, under restraints that keep the channel whole, its back bonds free of anions, the anions apart and the film unpolarised. Then r²SCAN relaxed it for up to about eight steps at one k-point, with the channel's inner planes held, and lined up the two sides by the potentials at their atoms. The insulator's edges are medians over 6 cells of the glass alone, which PET-MAD quenched and r²SCAN relaxed. They are from PBE0 with 1/ε∞ of exact exchange, in one snapshot of PET-MAD's zero-point and 300 K vibrations. The channel's edges are HSE06's at r²SCAN's lattice, with the valence edge raised as spin–orbit coupling raises r²SCAN's. The code is our DFT code, but for the channel's lattice and spin–orbit shift and the glass's ε∞, which are VASP's.", "check_against_measurements": {"summary": "This method failed its check, against internal photoemission from one group on 12 channels and photoemission from seven groups on silicon. Between channels, a change in the insulator's conduction edge over the channel's valence edge was 0.68 eV off (root mean square), where 0.5 was allowed and predicting no change gives 0.70. A change of insulator was 0.69 eV off for electrons, against 0.64, and 0.87 for holes, against 0.92. Without silica, both were about twice as far off as predicting no change. Against internal photoemission, the conduction edges of insulators other than silica lay 0.5 eV too low on silicon, on average, and 0.5 eV too high on germanium. Barriers for holes were 0.7 eV too high on average, and Al₂O₃'s and HfO₂'s on silicon 0.9 to 2.3 eV too high. Nine of the alloy channels weren't compared, SiGe among them. The channel's gap, which the barrier for electrons subtracts, is unchecked, as are the density, the permittivity and the bonds.", "properties": {}}, "caveats": ["The potential feels no long-range field, and it sets where the ions near the interface end up, and so the interface's dipole. Melting eight pairs again in r²SCAN moved their mean barriers by up to 0.7 eV, and the standard errors leave that out.", "A stack has a gap if r²SCAN gives it over 0.3 eV at its one k-point. The others are averaged in, and the mean is unsound if they are the majority.", "By our own rule, a cell is partly crystallised if its cations' strongest Bragg peak is over half a perfect crystal's. Glassy ones have 0.15 to 0.4 of it, and some lie between.", "The hybrid's gaps of these glasses can miss those of real films by about 2 eV either way. Silica's is 9.9 eV against a measured 8.9 (Afanas'ev and Stesmans, 2000)."], "this_stack": {"electron_barrier_ev": null, "hole_barrier_ev": null, "r2scan_gap_at_one_k_point_ev": 0.017}, "mean_of_all_stacks": {"electron_barrier_ev": null, "hole_barrier_ev": null, "percent_with_a_gap": 30.0}, "partly_crystallised": false, "strongest_bragg_peak_of_the_cations": 0.286, "mean_atom_of_the_channel_faces": {"bonds_to_insulator_anions": 2.25, "bonds_to_insulator_cations": 0.0, "bonds_along_the_face": 0.0, "share_with_under_four_bonds": 0.062}, "largest_force_left_ev_angstrom": 0.125, "quench_ps": 14.7, "structure_from_learned_potential": {"lattice_angstrom": [[10.99, 0.0, 0.0], [0.0, 10.99, 0.0], [0.0, 0.0, 30.268]], "sites_fractional": [["Si", 0.9538, 0.9506, 0.4489], ["Si", 0.2102, 0.2745, 0.457], ["Si", 0.9838, 0.5757, 0.4844], ["Si", 0.2328, 0.7135, 0.4556], ["Si", 0.4937, 0.0365, 0.4575], ["Si", 0.7173, 0.2284, 0.4614], ["Si", 0.5592, 0.5464, 0.4515], ["Si", 0.7303, 0.7812, 0.4655], ["Ge", 0.0943, 0.3987, 0.404], ["Si", 0.3522, 0.1441, 0.4121], ["Ge", 0.1246, 0.8633, 0.4107], ["Si", 0.3857, 0.6239, 0.4101], ["Ge", 0.6269, 0.372, 0.4109], ["Si", 0.8654, 0.1225, 0.4119], ["Ge", 0.6045, 0.8915, 0.4133], ["Si", 0.9345, 0.5685, 0.4074], ["Si", 0.9915, 0.244, 0.3635], ["Ge", 0.2501, 0.9998, 0.3652], ["Si", 0.0018, 0.74, 0.3641], ["Ge", 0.254, 0.5017, 0.3628], ["Si", 0.4937, 0.2509, 0.365], ["Ge", 0.7441, 0.9996, 0.3641], ["Si", 0.4985, 0.755, 0.3645], ["Ge", 0.7577, 0.4961, 0.3652], ["Si", 0.1236, 0.1264, 0.3177], ["Si", 0.3764, 0.3736, 0.3177], ["Si", 0.1236, 0.6264, 0.3177], ["Si", 0.3764, 0.8736, 0.3177], ["Si", 0.6236, 0.1264, 0.3177], ["Si", 0.8764, 0.3736, 0.3177], ["Si", 0.6236, 0.6264, 0.3177], ["Si", 0.8764, 0.8736, 0.3177], ["Si", 0.9986, 0.0014, 0.2733], ["Si", 0.2514, 0.2486, 0.2733], ["Si", 0.9986, 0.5014, 0.2733], ["Si", 0.2514, 0.7486, 0.2733], ["Si", 0.4986, 0.0014, 0.2733], ["Si", 0.7514, 0.2486, 0.2733], ["Si", 0.4986, 0.5014, 0.2733], ["Si", 0.7514, 0.7486, 0.2733], ["Ge", 0.1236, 0.3736, 0.2279], ["Si", 0.3764, 0.1264, 0.2279], ["Ge", 0.1236, 0.8736, 0.2279], ["Si", 0.3764, 0.6264, 0.2279], ["Ge", 0.6236, 0.3736, 0.2279], ["Si", 0.8764, 0.1264, 0.2279], ["Ge", 0.6236, 0.8736, 0.2279], ["Si", 0.8764, 0.6264, 0.2279], ["Si", 0.9986, 0.2486, 0.1815], ["Ge", 0.2514, 0.0014, 0.1815], ["Si", 0.9986, 0.7486, 0.1815], ["Ge", 0.2514, 0.5014, 0.1815], ["Si", 0.4986, 0.2486, 0.1815], ["Ge", 0.7514, 0.0014, 0.1815], ["Si", 0.4986, 0.7486, 0.1815], ["Ge", 0.7514, 0.5014, 0.1815], ["Si", 0.1236, 0.1264, 0.1362], ["Si", 0.3764, 0.3736, 0.1362], ["Si", 0.1236, 0.6264, 0.1362], ["Si", 0.3764, 0.8736, 0.1362], ["Si", 0.6236, 0.1264, 0.1362], ["Si", 0.8764, 0.3736, 0.1362], ["Si", 0.6236, 0.6264, 0.1362], ["Si", 0.8764, 0.8736, 0.1362], ["Si", 0.9997, 0.0047, 0.091], ["Si", 0.2487, 0.2519, 0.09], ["Si", 0.0007, 0.5003, 0.0927], ["Si", 0.2633, 0.7433, 0.0912], ["Si", 0.4965, 0.0032, 0.0909], ["Si", 0.7492, 0.2499, 0.0905], ["Si", 0.4959, 0.5037, 0.09], ["Si", 0.7515, 0.7489, 0.093], ["Ge", 0.1179, 0.3765, 0.0441], ["Si", 0.387, 0.1423, 0.0459], ["Ge", 0.1314, 0.8714, 0.0519], ["Si", 0.402, 0.6438, 0.04], ["Ge", 0.6035, 0.3603, 0.0454], ["Si", 0.8864, 0.1391, 0.0442], ["Ge", 0.6125, 0.8573, 0.0471], ["Si", 0.8838, 0.6325, 0.0496], ["Si", 0.9644, 0.299, 0.9913], ["Ge", 0.2582, 0.0011, 0.0066], ["Si", 0.0288, 0.7367, 0.0035], ["Ge", 0.2379, 0.5265, 0.0014], ["Si", 0.5351, 0.2109, 0.9796], ["Ge", 0.7434, 0.0061, 0.0065], ["Si", 0.5433, 0.6884, 0.9671], ["Ge", 0.7465, 0.5006, 0.0103], ["O", 0.8004, 0.7473, 0.7472], ["Al", 0.0601, 0.9724, 0.7883], ["O", 0.15, 0.5726, 0.6125], ["O", 0.0726, 0.6514, 0.7061], ["O", 0.5647, 0.8272, 0.953], ["O", 0.5216, 0.654, 0.7536], ["O", 0.6937, 0.3438, 0.5957], ["Sn", 0.9465, 0.5873, 0.7543], ["O", 0.1364, 0.6037, 0.4751], ["O", 0.307, 0.7907, 0.797], ["O", 0.7477, 0.0519, 0.6406], ["O", 0.2027, 0.0043, 0.8132], ["O", 0.2321, 0.4846, 0.8461], ["O", 0.7525, 0.4906, 0.767], ["O", 0.6666, 0.6105, 0.9756], ["O", 0.333, 0.0184, 0.7031], ["Sn", 0.3527, 0.5116, 0.8985], ["Sn", 0.8382, 0.3887, 0.557], ["O", 0.8786, 0.6261, 0.8158], ["Al", 0.6032, 0.0385, 0.8288], ["O", 0.7735, 0.2191, 0.7504], ["Sn", 0.1781, 0.3732, 0.7279], ["Sn", 0.3135, 0.9128, 0.5437], ["O", 0.4413, 0.1424, 0.9449], ["O", 0.3328, 0.3676, 0.6851], ["O", 0.6738, 0.1988, 0.8363], ["O", 0.9818, 0.9868, 0.4987], ["Al", 0.3909, 0.4299, 0.5204], ["O", 0.6009, 0.3006, 0.9433], ["Sn", 0.1578, 0.6499, 0.5519], ["O", 0.4585, 0.1377, 0.8292], ["O", 0.9037, 0.3175, 0.8417], ["O", 0.0732, 0.4101, 0.6762], ["O", 0.6002, 0.0736, 0.5624], ["Sn", 0.2854, 0.4298, 0.612], ["Sn", 0.4494, 0.9539, 0.9225], ["O", 0.7675, 0.9996, 0.8205], ["O", 0.3179, 0.3495, 0.4796], ["Sn", 0.5462, 0.2274, 0.8845], ["O", 0.4275, 0.3473, 0.5688], ["O", 0.584, 0.4575, 0.7029], ["O", 0.8584, 0.4004, 0.9848], ["Sn", 0.0614, 0.4035, 0.8429], ["O", 0.9925, 0.0412, 0.8876], ["O", 0.4309, 0.8751, 0.594], ["O", 0.7571, 0.783, 0.5167], ["Sn", 0.3838, 0.1905, 0.6918], ["O", 0.3344, 0.9046, 0.9697], ["O", 0.861, 0.7807, 0.8781], ["Sn", 0.2832, 0.1603, 0.83], ["O", 0.3311, 0.7425, 0.6959], ["O", 0.5845, 0.0348, 0.8886], ["O", 0.1245, 0.6374, 0.9853], ["O", 0.1957, 0.1918, 0.7131], ["Sn", 0.6886, 0.6203, 0.7202], ["O", 0.8563, 0.5611, 0.6943], ["Al", 0.0326, 0.3023, 0.6274], ["O", 0.2795, 0.7586, 0.5049], ["O", 0.514, 0.5112, 0.5003], ["Sn", 0.4345, 0.5762, 0.6973], ["O", 0.1544, 0.249, 0.8649], ["Sn", 0.6255, 0.9435, 0.6059], ["Sn", 0.3721, 0.8912, 0.6587], ["Sn", 0.1232, 0.1333, 0.9171], ["O", 0.5446, 0.1883, 0.7231], ["O", 0.0465, 0.4257, 0.7726], ["O", 0.4087, 0.8502, 0.869], ["Sn", 0.4857, 0.7562, 0.8122], ["O", 0.1415, 0.081, 0.9787], ["O", 0.2816, 0.3008, 0.7834], ["Sn", 0.8464, 0.1726, 0.8091], ["O", 0.4486, 0.6195, 0.9365], ["O", 0.4355, 0.9602, 0.4975], ["O", 0.0187, 0.5407, 0.8815], ["O", 0.1701, 0.8172, 0.5742], ["Sn", 0.7235, 0.52, 0.8389], ["O", 0.9804, 0.6777, 0.5259], ["Sn", 0.1187, 0.0372, 0.6906], ["O", 0.7583, 0.2899, 0.5065], ["Sn", 0.5989, 0.6188, 0.5961], ["O", 0.9817, 0.991, 0.586], ["O", 0.6558, 0.7075, 0.8316], ["O", 0.9631, 0.8164, 0.967], ["O", 0.0171, 0.2644, 0.9439], ["O", 0.283, 0.5195, 0.5484], ["O", 0.1082, 0.2102, 0.4861], ["Al", 0.9056, 0.053, 0.6331], ["O", 0.4539, 0.1595, 0.6333], ["Al", 0.2598, 0.883, 0.8491], ["O", 0.1214, 0.9078, 0.7389], ["O", 0.1477, 0.8049, 0.8779], ["Al", 0.0556, 0.8679, 0.6158], ["O", 0.9991, 0.1653, 0.6577], ["O", 0.195, 0.9298, 0.643], ["O", 0.2984, 0.5318, 0.7466], ["Sn", 0.6405, 0.3372, 0.7478], ["O", 0.5884, 0.6668, 0.6672], ["O", 0.675, 0.6426, 0.4528], ["Sn", 0.791, 0.8176, 0.81], ["O", 0.9574, 0.4487, 0.5081], ["O", 0.9388, 0.4304, 0.612], ["O", 0.6217, 0.1128, 0.0031], ["Al", 0.8387, 0.7195, 0.5634], ["Sn", 0.024, 0.7017, 0.8513], ["O", 0.5505, 0.9295, 0.6667], ["O", 0.0958, 0.6576, 0.7897], ["Sn", 0.5593, 0.2328, 0.5885], ["Sn", 0.6759, 0.0289, 0.7119], ["O", 0.1799, 0.2919, 0.6048], ["O", 0.5417, 0.3947, 0.797], ["O", 0.8622, 0.8302, 0.4437], ["O", 0.4159, 0.3527, 0.8725], ["O", 0.7805, 0.0007, 0.9504], ["Sn", 0.995, 0.5741, 0.6492], ["O", 0.9932, 0.1104, 0.7791], ["O", 0.7159, 0.7901, 0.599], ["O", 0.5645, 0.9134, 0.7946], ["O", 0.3973, 0.5538, 0.6339], ["O", 0.9723, 0.8561, 0.8097], ["Sn", 0.0548, 0.1104, 0.5394], ["Sn", 0.3761, 0.4536, 0.804], ["O", 0.2756, 0.0461, 0.8895], ["O", 0.2657, 0.4507, 0.9509], ["O", 0.9755, 0.9349, 0.6657], ["O", 0.6048, 0.1314, 0.4703], ["O", 0.9524, 0.2325, 0.5729], ["O", 0.2274, 0.0649, 0.5477], ["Sn", 0.2024, 0.7382, 0.7449], ["Sn", 0.9024, 0.9133, 0.9174], ["O", 0.7794, 0.5685, 0.5681], ["O", 0.9594, 0.7301, 0.6097], ["O", 0.4361, 0.5924, 0.8433]]}, "structure_after_r2scan": {"lattice_angstrom": [[10.99, 0.0, 0.0], [0.0, 10.99, 0.0], [0.0, 0.0, 30.268]], "sites_fractional": [["Si", 0.9476, 0.9528, 0.4491], ["Si", 0.2026, 0.2775, 0.4568], ["Si", 0.9804, 0.5796, 0.4846], ["Si", 0.2262, 0.7156, 0.4563], ["Si", 0.4873, 0.038, 0.457], ["Si", 0.7126, 0.2284, 0.4608], ["Si", 0.5528, 0.5473, 0.4519], ["Si", 0.7253, 0.7818, 0.4645], ["Ge", 0.0901, 0.4007, 0.4046], ["Si", 0.3463, 0.1478, 0.4125], ["Ge", 0.1217, 0.8661, 0.4108], ["Si", 0.3804, 0.6267, 0.4102], ["Ge", 0.6228, 0.3736, 0.4099], ["Si", 0.8626, 0.1254, 0.4114], ["Ge", 0.5992, 0.893, 0.413], ["Si", 0.9309, 0.571, 0.4079], ["Si", 0.9914, 0.2445, 0.3632], ["Ge", 0.2499, 0.0006, 0.3652], ["Si", 0.0003, 0.7401, 0.3642], ["Ge", 0.2523, 0.5008, 0.3631], ["Si", 0.4914, 0.2492, 0.365], ["Ge", 0.743, 0.9995, 0.3643], ["Si", 0.497, 0.7538, 0.3643], ["Ge", 0.757, 0.4974, 0.3652], ["Si", 0.1236, 0.1264, 0.3177], ["Si", 0.3764, 0.3736, 0.3177], ["Si", 0.1236, 0.6264, 0.3177], ["Si", 0.3764, 0.8736, 0.3177], ["Si", 0.6236, 0.1264, 0.3177], ["Si", 0.8764, 0.3736, 0.3177], ["Si", 0.6236, 0.6264, 0.3177], ["Si", 0.8764, 0.8736, 0.3177], ["Si", 0.9986, 0.0014, 0.2733], ["Si", 0.2514, 0.2486, 0.2733], ["Si", 0.9986, 0.5014, 0.2733], ["Si", 0.2514, 0.7486, 0.2733], ["Si", 0.4986, 0.0014, 0.2733], ["Si", 0.7514, 0.2486, 0.2733], ["Si", 0.4986, 0.5014, 0.2733], ["Si", 0.7514, 0.7486, 0.2733], ["Ge", 0.1236, 0.3736, 0.2279], ["Si", 0.3764, 0.1264, 0.2279], ["Ge", 0.1236, 0.8736, 0.2279], ["Si", 0.3764, 0.6264, 0.2279], ["Ge", 0.6236, 0.3736, 0.2279], ["Si", 0.8764, 0.1264, 0.2279], ["Ge", 0.6236, 0.8736, 0.2279], ["Si", 0.8764, 0.6264, 0.2279], ["Si", 0.9986, 0.2486, 0.1815], ["Ge", 0.2514, 0.0014, 0.1815], ["Si", 0.9986, 0.7486, 0.1815], ["Ge", 0.2514, 0.5014, 0.1815], ["Si", 0.4986, 0.2486, 0.1815], ["Ge", 0.7514, 0.0014, 0.1815], ["Si", 0.4986, 0.7486, 0.1815], ["Ge", 0.7514, 0.5014, 0.1815], ["Si", 0.1236, 0.1264, 0.1362], ["Si", 0.3764, 0.3736, 0.1362], ["Si", 0.1236, 0.6264, 0.1362], ["Si", 0.3764, 0.8736, 0.1362], ["Si", 0.6236, 0.1264, 0.1362], ["Si", 0.8764, 0.3736, 0.1362], ["Si", 0.6236, 0.6264, 0.1362], ["Si", 0.8764, 0.8736, 0.1362], ["Si", 0.0008, 0.0037, 0.091], ["Si", 0.2487, 0.2522, 0.0895], ["Si", 0.0017, 0.4988, 0.0927], ["Si", 0.2628, 0.7439, 0.0909], ["Si", 0.4939, 0.0041, 0.09], ["Si", 0.7508, 0.2468, 0.0907], ["Si", 0.4968, 0.5012, 0.0902], ["Si", 0.7544, 0.7428, 0.0925], ["Ge", 0.1187, 0.3763, 0.043], ["Si", 0.3802, 0.1382, 0.0433], ["Ge", 0.1281, 0.8684, 0.0508], ["Si", 0.3999, 0.6369, 0.0397], ["Ge", 0.6089, 0.3606, 0.0462], ["Si", 0.8899, 0.1401, 0.044], ["Ge", 0.6296, 0.8716, 0.0488], ["Si", 0.8852, 0.6278, 0.0485], ["Si", 0.9657, 0.2973, 0.9916], ["Ge", 0.2523, 0.9944, 0.0045], ["Si", 0.0282, 0.7316, 0.0029], ["Ge", 0.2373, 0.5245, 0.0012], ["Si", 0.5241, 0.2065, 0.9814], ["Ge", 0.7495, 0.0142, 0.0047], ["Si", 0.5356, 0.6766, 0.9702], ["Ge", 0.7493, 0.4959, 0.0104], ["O", 0.7969, 0.7403, 0.7494], ["Al", 0.0557, 0.9626, 0.7886], ["O", 0.1402, 0.5753, 0.6129], ["O", 0.0679, 0.6537, 0.706], ["O", 0.562, 0.8185, 0.9585], ["O", 0.5171, 0.6562, 0.7539], ["O", 0.6819, 0.3472, 0.5942], ["Sn", 0.9458, 0.5899, 0.7544], ["O", 0.1321, 0.6046, 0.4747], ["O", 0.3069, 0.7914, 0.7976], ["O", 0.7303, 0.0592, 0.6388], ["O", 0.1954, 0.0056, 0.8126], ["O", 0.231, 0.4784, 0.8456], ["O", 0.7417, 0.4846, 0.7677], ["O", 0.6621, 0.6015, 0.9765], ["O", 0.3535, 0.0178, 0.7109], ["Sn", 0.3545, 0.4977, 0.8985], ["Sn", 0.8292, 0.3931, 0.5568], ["O", 0.8793, 0.6103, 0.8164], ["Al", 0.6056, 0.0359, 0.8297], ["O", 0.7684, 0.2196, 0.749], ["Sn", 0.1714, 0.3685, 0.7263], ["Sn", 0.3047, 0.9197, 0.5437], ["O", 0.4421, 0.1281, 0.9442], ["O", 0.3228, 0.362, 0.6842], ["O", 0.6718, 0.1962, 0.8376], ["O", 0.9687, 0.9886, 0.4996], ["Al", 0.3812, 0.4352, 0.5212], ["O", 0.5816, 0.3021, 0.9442], ["Sn", 0.1511, 0.6589, 0.5539], ["O", 0.4575, 0.1223, 0.8282], ["O", 0.9065, 0.3091, 0.8378], ["O", 0.066, 0.4119, 0.6756], ["O", 0.5876, 0.0774, 0.561], ["Sn", 0.2754, 0.432, 0.6123], ["Sn", 0.4545, 0.9419, 0.9247], ["O", 0.7702, 0.0027, 0.8189], ["O", 0.3078, 0.3515, 0.4817], ["Sn", 0.5432, 0.2167, 0.8863], ["O", 0.4167, 0.3511, 0.5697], ["O", 0.5752, 0.4588, 0.7032], ["O", 0.8576, 0.3961, 0.983], ["Sn", 0.0596, 0.4028, 0.8421], ["O", 0.9871, 0.0408, 0.8847], ["O", 0.4164, 0.8856, 0.5951], ["O", 0.7532, 0.7859, 0.5158], ["Sn", 0.375, 0.1871, 0.6919], ["O", 0.3287, 0.8956, 0.9681], ["O", 0.8535, 0.7805, 0.8772], ["Sn", 0.2846, 0.16, 0.8301], ["O", 0.3251, 0.7464, 0.695], ["O", 0.586, 0.0252, 0.8889], ["O", 0.1263, 0.6353, 0.9839], ["O", 0.1844, 0.1866, 0.7104], ["Sn", 0.6841, 0.6165, 0.7214], ["O", 0.8517, 0.5595, 0.6955], ["Al", 0.0205, 0.3063, 0.6273], ["O", 0.2653, 0.7644, 0.5065], ["O", 0.5071, 0.5117, 0.5005], ["Sn", 0.4319, 0.5839, 0.6968], ["O", 0.1484, 0.2453, 0.8624], ["Sn", 0.6095, 0.9463, 0.6044], ["Sn", 0.3568, 0.9037, 0.661], ["Sn", 0.1179, 0.1316, 0.9153], ["O", 0.5438, 0.1928, 0.7181], ["O", 0.0446, 0.4254, 0.7714], ["O", 0.4046, 0.8454, 0.8701], ["Sn", 0.4819, 0.7483, 0.8151], ["O", 0.132, 0.0654, 0.975], ["O", 0.2769, 0.2959, 0.7812], ["Sn", 0.8453, 0.1681, 0.8052], ["O", 0.4503, 0.6153, 0.9335], ["O", 0.4285, 0.9605, 0.4972], ["O", 0.0208, 0.5383, 0.8818], ["O", 0.1675, 0.8237, 0.5794], ["Sn", 0.7228, 0.5123, 0.8393], ["O", 0.9774, 0.6836, 0.5262], ["Sn", 0.075, 0.0457, 0.6982], ["O", 0.7542, 0.2924, 0.5056], ["Sn", 0.5944, 0.6257, 0.596], ["O", 0.9742, 0.9975, 0.5869], ["O", 0.6539, 0.6927, 0.8324], ["O", 0.9607, 0.8056, 0.9648], ["O", 0.0192, 0.2641, 0.9436], ["O", 0.2764, 0.5278, 0.5495], ["O", 0.098, 0.2105, 0.4848], ["Al", 0.8886, 0.0612, 0.6314], ["O", 0.4411, 0.1561, 0.6322], ["Al", 0.2557, 0.8897, 0.8513], ["O", 0.1173, 0.9014, 0.7391], ["O", 0.1374, 0.8097, 0.8767], ["Al", 0.0476, 0.8776, 0.6187], ["O", 0.9761, 0.174, 0.6585], ["O", 0.1775, 0.948, 0.6503], ["O", 0.2941, 0.5334, 0.7447], ["Sn", 0.6335, 0.3361, 0.747], ["O", 0.589, 0.6668, 0.6675], ["O", 0.6693, 0.6428, 0.4531], ["Sn", 0.7778, 0.8177, 0.8108], ["O", 0.9512, 0.4548, 0.5096], ["O", 0.9265, 0.4345, 0.6126], ["O", 0.6255, 0.1172, 0.0017], ["Al", 0.8331, 0.7254, 0.5632], ["Sn", 0.0173, 0.6995, 0.8512], ["O", 0.5422, 0.9247, 0.6654], ["O", 0.095, 0.6568, 0.7903], ["Sn", 0.5477, 0.2349, 0.5886], ["Sn", 0.6611, 0.029, 0.7087], ["O", 0.1662, 0.2976, 0.6034], ["O", 0.5285, 0.3803, 0.796], ["O", 0.8562, 0.8331, 0.4428], ["O", 0.406, 0.334, 0.8721], ["O", 0.7808, 0.9973, 0.9484], ["Sn", 0.9867, 0.5777, 0.6495], ["O", 0.9832, 0.091, 0.7665], ["O", 0.7065, 0.7968, 0.5973], ["O", 0.5826, 0.8965, 0.8001], ["O", 0.3881, 0.5539, 0.635], ["O", 0.9621, 0.8492, 0.8084], ["Sn", 0.0438, 0.1154, 0.5387], ["Sn", 0.3685, 0.452, 0.8013], ["O", 0.2705, 0.0441, 0.8879], ["O", 0.2649, 0.4442, 0.9509], ["O", 0.9511, 0.9417, 0.6664], ["O", 0.6022, 0.1295, 0.4697], ["O", 0.941, 0.2361, 0.5729], ["O", 0.216, 0.0693, 0.5472], ["Sn", 0.202, 0.7363, 0.7454], ["Sn", 0.9065, 0.9102, 0.9169], ["O", 0.7705, 0.5745, 0.5684], ["O", 0.9521, 0.7364, 0.6107], ["O", 0.4346, 0.5818, 0.8431]]}, "definitions": "The barrier for holes is the channel's valence edge less the insulator's, and that for electrons is the insulator's conduction edge less the channel's. By our own rule, the glass's valence edge passes over one filled level for every 20 anions, which in oxides usually puts it 0.2 to 0.7 eV under the highest, and with nitrogen can put it further. Its conduction edge passes over up to as many empty levels that are spread over fewer than ten atoms.", "notes_on_the_results": {"why_null": "Most of this design's stacks have no gap, so charge can cross their interfaces and pin the line-up. The mean barriers are left null, as are those of each stack with no gap."}, "run_times": ["r²SCAN and HSE06 on the channel's crystal in our DFT code (8 atoms): 120 s on 16 vCPUs (Intel Xeon).", "melt, quench and vibrations of the glass with PET-MAD, 6 runs (116 atoms): 1,803 to 2,078 s each on 4 vCPUs (AMD EPYC).", "r²SCAN relaxation of the glass in our DFT code, 6 runs (116 atoms): 131 to 1,586 s each on 16 vCPUs (AMD EPYC, Intel Xeon).", "levels of the glass in our DFT code, once with HSE06 and twice with dielectric-dependent PBE0, 6 runs (116 atoms): 427 to 1,094 s each on 16 vCPUs (AMD EPYC, Intel Xeon).", "melt and quench of the insulator on the channel with PET-MAD, 10 runs (220 atoms): 966 to 1,546 s each on 16 vCPUs (AMD EPYC).", "r²SCAN relaxation of the stack in our DFT code, 10 runs (220 atoms): 226 to 563 s each on 16 vCPUs (AMD EPYC, Intel Xeon)."]}